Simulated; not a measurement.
{"formula": "Nb2O5", "space_group": "C2/m", "property": "infrared spectrum", "method": {"name": "r²SCAN, from the harmonic vibrations at Γ and the Born charges", "program": "dft", "known_error": "In our tests of r²SCAN on 200 measured infrared and Raman lines of 41 crystals, half of the frequencies were within 1.6% and nine in ten within 7%, soft ones worst, but no intensity was compared with a measurement."}, "notes": ["By symmetry, the optical modes are 56Ag + 28Bg, seen in Raman spectra alone; and 27Au + 54Bu, seen in infrared spectra alone.", "The lines are at their harmonic, transverse frequencies, and a negative one is imaginary. Stability away from Γ wasn't calculated. Intensities are areas, averaged over directions and for a mole of the formula as it's written. A relative one has the largest as 100, and is null where symmetry forbids the line. Brackets give the direction of the field that is absorbed. Only the main shares of the kinetic energy are given. A line with no motion named may still stretch bonds.", "The remaining notes are on the crystal's structure and ground state.", "The gap in r²SCAN is typically 20 to 30% too narrow, by our tests."], "caution": "Some of these results are doubtful; see the notes after them.", "structure": {"cell": {"a": 28.752, "b": 3.8, "c": 17.712, "beta": 125.08}, "sites": [["Nb", "4i", 0.0203, 0, 0.3707], ["Nb", "4i", 0.0613, 0, 0.1015], ["Nb", "4i", 0.0751, 0, 0.9024], ["Nb", "4i", 0.1122, 0, 0.6332], ["Nb", "4i", 0.1548, 0, 0.3714], ["Nb", "4i", 0.2079, 0, 0.9021], ["Nb", "4i", 0.2476, 0, 0.6325], ["Nb", "4i", 0.3417, 0, 0.8994], ["O", "4i", 0.015, 0, 0.9403], ["O", "4i", 0.0246, 0, 0.7828], ["O", "4i", 0.0522, 0, 0.6481], ["O", "4i", 0.0652, 0, 0.5004], ["O", "4i", 0.0919, 0, 0.3687], ["O", "4i", 0.102, 0, 0.2238], ["O", "4i", 0.1298, 0, 0.0742], ["O", "4i", 0.1447, 0, 0.9132], ["O", "4i", 0.1689, 0, 0.7802], ["O", "4i", 0.1875, 0, 0.6371], ["O", "4i", 0.2082, 0, 0.5012], ["O", "4i", 0.23, 0, 0.3581], ["O", "4i", 0.2734, 0, 0.0615], ["O", "4i", 0.2855, 0, 0.9148], ["O", "4i", 0.3041, 0, 0.7764], ["O", "4i", 0.3311, 0, 0.6404], ["O", "4i", 0.3764, 0, 0.3557], ["O", "4i", 0.4114, 0, 0.0551], ["O", "4i", 0.4255, 0, 0.9113], ["O", "4i", 0.4808, 0, 0.6472]], "relaxed_in": "r²SCAN", "starting_structure": "a calculated one from the Materials Project"}, "values": {"infrared_active_lines": 81, "strongest_line_cm-1": null, "as_calculated_for_the_unstable_structure": {"strongest_line_cm-1": 761, "its_intensity_km_per_mol": 1848, "total_intensity_km_per_mol": 15202, "highest_polar_longitudinal_frequency_cm-1": 1017, "lines": [{"frequency_cm-1": -83, "symmetry": "Bg", "relative_intensity": null, "raman_active": true, "kinetic_energy": "Nb 90%"}, {"frequency_cm-1": -83, "symmetry": "Au (∥ b)", "relative_intensity": 38, "raman_active": false, "kinetic_energy": "Nb 86%", "motion": "stretches Nb–O"}, {"frequency_cm-1": -75, "symmetry": "Au (∥ b)", "relative_intensity": 11, "raman_active": false, "kinetic_energy": "Nb 93%"}, {"frequency_cm-1": -73, "symmetry": "Bg", "relative_intensity": null, "raman_active": true, "kinetic_energy": "Nb 96%"}, {"frequency_cm-1": 55, "symmetry": "Ag", "relative_intensity": null, "raman_active": true, "kinetic_energy": "Nb 86%"}, {"frequency_cm-1": 56, "symmetry": "Bu (⊥ b)", "relative_intensity": 0, "raman_active": false, "kinetic_energy": "Nb 76%, O 24%"}, {"frequency_cm-1": 56, "symmetry": "Au (∥ b)", "relative_intensity": 0, "raman_active": false, "kinetic_energy": "Nb 70%, O 30%"}, {"frequency_cm-1": 63, "symmetry": "Bg", "relative_intensity": null, "raman_active": true, "kinetic_energy": "Nb 75%, O 25%"}, {"frequency_cm-1": 67, "symmetry": "Au (∥ b)", "relative_intensity": 0, "raman_active": false, "kinetic_energy": "Nb 76%, O 24%"}, {"frequency_cm-1": 68, "symmetry": "Bu (⊥ b)", "relative_intensity": 0, "raman_active": false, "kinetic_energy": "Nb 76%, O 24%"}, {"frequency_cm-1": 72, "symmetry": "Bg", "relative_intensity": null, "raman_active": true, "kinetic_energy": "Nb 79%, O 21%"}, {"frequency_cm-1": 73, "symmetry": "Ag", "relative_intensity": null, "raman_active": true, "kinetic_energy": "Nb 80%, O 20%"}, {"frequency_cm-1": 80, "symmetry": "Ag", "relative_intensity": null, "raman_active": true, "kinetic_energy": "O 76%, Nb 24%"}, {"frequency_cm-1": 89, "symmetry": "Ag", "relative_intensity": null, "raman_active": true, "kinetic_energy": "Nb 79%, O 21%"}, {"frequency_cm-1": 94, "symmetry": "Ag", "relative_intensity": null, "raman_active": true, "kinetic_energy": "Nb 72%, O 28%"}, {"frequency_cm-1": 98, "symmetry": "Au (∥ b)", "relative_intensity": 6, "raman_active": false, "kinetic_energy": "Nb 57%, O 43%"}, {"frequency_cm-1": 106, "symmetry": "Bg", "relative_intensity": null, "raman_active": true, "kinetic_energy": "Nb 71%, O 29%"}, {"frequency_cm-1": 111, "symmetry": "Ag", "relative_intensity": null, "raman_active": true, "kinetic_energy": "Nb 50%, O 50%"}, {"frequency_cm-1": 113, "symmetry": "Bu (⊥ b)", "relative_intensity": 0, "raman_active": false, "kinetic_energy": "O 80%, Nb 20%"}, {"frequency_cm-1": 113, "symmetry": "Bg", "relative_intensity": null, "raman_active": true, "kinetic_energy": "Nb 78%, O 22%"}, {"frequency_cm-1": 118, "symmetry": "Bu (⊥ b)", "relative_intensity": 2, "raman_active": false, "kinetic_energy": "O 65%, Nb 35%"}, {"frequency_cm-1": 121, "symmetry": "Au (∥ b)", "relative_intensity": 2, "raman_active": false, "kinetic_energy": "Nb 79%, O 21%"}, {"frequency_cm-1": 124, "symmetry": "Bg", "relative_intensity": null, "raman_active": true, "kinetic_energy": "Nb 86%"}, {"frequency_cm-1": 125, "symmetry": "Au (∥ b)", "relative_intensity": 7, "raman_active": false, "kinetic_energy": "Nb 69%, O 31%"}, {"frequency_cm-1": 133, "symmetry": "Bu (⊥ b)", "relative_intensity": 3, "raman_active": false, "kinetic_energy": "O 65%, Nb 35%"}, {"frequency_cm-1": 139, "symmetry": "Ag", "relative_intensity": null, "raman_active": true, "kinetic_energy": "O 78%, Nb 22%"}, {"frequency_cm-1": 143, "symmetry": "Bu (⊥ b)", "relative_intensity": 8, "raman_active": false, "kinetic_energy": "Nb 66%, O 34%"}, {"frequency_cm-1": 148, "symmetry": "Bg", "relative_intensity": null, "raman_active": true, "kinetic_energy": "O 54%, Nb 46%"}, {"frequency_cm-1": 150, "symmetry": "Ag", "relative_intensity": null, "raman_active": true, "kinetic_energy": "O 63%, Nb 37%"}, {"frequency_cm-1": 152, "symmetry": "Bu (⊥ b)", "relative_intensity": 12, "raman_active": false, "kinetic_energy": "O 57%, Nb 43%"}, {"frequency_cm-1": 154, "symmetry": "Bg", "relative_intensity": null, "raman_active": true, "kinetic_energy": "Nb 64%, O 36%"}, {"frequency_cm-1": 156, "symmetry": "Au (∥ b)", "relative_intensity": 7, "raman_active": false, "kinetic_energy": "Nb 83%, O 17%"}, {"frequency_cm-1": 162, "symmetry": "Ag", "relative_intensity": null, "raman_active": true, "kinetic_energy": "O 50%, Nb 50%"}, {"frequency_cm-1": 164, "symmetry": "Bu (⊥ b)", "relative_intensity": 14, "raman_active": false, "kinetic_energy": "Nb 62%, O 38%"}, {"frequency_cm-1": 172, "symmetry": "Ag", "relative_intensity": null, "raman_active": true, "kinetic_energy": "O 74%, Nb 26%"}, {"frequency_cm-1": 174, "symmetry": "Bg", "relative_intensity": null, "raman_active": true, "kinetic_energy": "O 61%, Nb 39%"}, {"frequency_cm-1": 177, "symmetry": "Bu (⊥ b)", "relative_intensity": 4, "raman_active": false, "kinetic_energy": "Nb 58%, O 42%"}, {"frequency_cm-1": 179, "symmetry": "Ag", "relative_intensity": null, "raman_active": true, "kinetic_energy": "O 54%, Nb 46%"}, {"frequency_cm-1": 185, "symmetry": "Au (∥ b)", "relative_intensity": 9, "raman_active": false, "kinetic_energy": "O 91%"}, {"frequency_cm-1": 187, "symmetry": "Bu (⊥ b)", "relative_intensity": 3, "raman_active": false, "kinetic_energy": "Nb 60%, O 40%"}, {"frequency_cm-1": 189, "symmetry": "Bu (⊥ b)", "relative_intensity": 3, "raman_active": false, "kinetic_energy": "Nb 51%, O 49%"}, {"frequency_cm-1": 193, "symmetry": "Ag", "relative_intensity": null, "raman_active": true, "kinetic_energy": "Nb 63%, O 37%"}, {"frequency_cm-1": 202, "symmetry": "Ag", "relative_intensity": null, "raman_active": true, "kinetic_energy": "O 52%, Nb 48%"}, {"frequency_cm-1": 203, "symmetry": "Bu (⊥ b)", "relative_intensity": 0, "raman_active": false, "kinetic_energy": "O 81%, Nb 19%"}, {"frequency_cm-1": 204, "symmetry": "Au (∥ b)", "relative_intensity": 8, "raman_active": false, "kinetic_energy": "O 82%, Nb 18%"}, {"frequency_cm-1": 205, "symmetry": "Ag", "relative_intensity": null, "raman_active": true, "kinetic_energy": "O 64%, Nb 36%"}, {"frequency_cm-1": 206, "symmetry": "Bu (⊥ b)", "relative_intensity": 0, "raman_active": false, "kinetic_energy": "O 74%, Nb 26%"}, {"frequency_cm-1": 208, "symmetry": "Bg", "relative_intensity": null, "raman_active": true, "kinetic_energy": "O 97%"}, {"frequency_cm-1": 212, "symmetry": "Au (∥ b)", "relative_intensity": 41, "raman_active": false, "kinetic_energy": "O 82%, Nb 18%"}, {"frequency_cm-1": 215, "symmetry": "Ag", "relative_intensity": null, "raman_active": true, "kinetic_energy": "O 67%, Nb 33%"}, {"frequency_cm-1": 216, "symmetry": "Bu (⊥ b)", "relative_intensity": 2, "raman_active": false, "kinetic_energy": "O 73%, Nb 27%"}, {"frequency_cm-1": 219, "symmetry": "Bg", "relative_intensity": null, "raman_active": true, "kinetic_energy": "O 98%"}, {"frequency_cm-1": 220, "symmetry": "Ag", "relative_intensity": null, "raman_active": true, "kinetic_energy": "O 52%, Nb 48%"}, {"frequency_cm-1": 228, "symmetry": "Ag", "relative_intensity": null, "raman_active": true, "kinetic_energy": "O 59%, Nb 41%"}, {"frequency_cm-1": 233, "symmetry": "Bu (⊥ b)", "relative_intensity": 14, "raman_active": false, "kinetic_energy": "O 74%, Nb 26%"}, {"frequency_cm-1": 236, "symmetry": "Ag", "relative_intensity": null, "raman_active": true, "kinetic_energy": "Nb 62%, O 38%"}, {"frequency_cm-1": 239, "symmetry": "Au (∥ b)", "relative_intensity": 0, "raman_active": false, "kinetic_energy": "O 97%"}, {"frequency_cm-1": 242, "symmetry": "Bg", "relative_intensity": null, "raman_active": true, "kinetic_energy": "O 97%"}, {"frequency_cm-1": 247, "symmetry": "Bu (⊥ b)", "relative_intensity": 12, "raman_active": false, "kinetic_energy": "O 54%, Nb 46%"}, {"frequency_cm-1": 248, "symmetry": "Au (∥ b)", "relative_intensity": 2, "raman_active": false, "kinetic_energy": "O 96%"}, {"frequency_cm-1": 248, "symmetry": "Bg", "relative_intensity": null, "raman_active": true, "kinetic_energy": "O 89%"}, {"frequency_cm-1": 250, "symmetry": "Bu (⊥ b)", "relative_intensity": 14, "raman_active": false, "kinetic_energy": "O 76%, Nb 24%"}, {"frequency_cm-1": 252, "symmetry": "Ag", "relative_intensity": null, "raman_active": true, "kinetic_energy": "O 81%, Nb 19%"}, {"frequency_cm-1": 257, "symmetry": "Ag", "relative_intensity": null, "raman_active": true, "kinetic_energy": "O 90%"}, {"frequency_cm-1": 258, "symmetry": "Ag", "relative_intensity": null, "raman_active": true, "kinetic_energy": "O 80%, Nb 20%"}, {"frequency_cm-1": 258, "symmetry": "Bu (⊥ b)", "relative_intensity": 2, "raman_active": false, "kinetic_energy": "O 70%, Nb 30%"}, {"frequency_cm-1": 260, "symmetry": "Bg", "relative_intensity": null, "raman_active": true, "kinetic_energy": "O 92%"}, {"frequency_cm-1": 261, "symmetry": "Au (∥ b)", "relative_intensity": 0, "raman_active": false, "kinetic_energy": "O 93%"}, {"frequency_cm-1": 263, "symmetry": "Ag", "relative_intensity": null, "raman_active": true, "kinetic_energy": "O 78%, Nb 22%"}, {"frequency_cm-1": 264, "symmetry": "Bu (⊥ b)", "relative_intensity": 0, "raman_active": false, "kinetic_energy": "O 75%, Nb 25%"}, {"frequency_cm-1": 265, "symmetry": "Au (∥ b)", "relative_intensity": 2, "raman_active": false, "kinetic_energy": "O 91%"}, {"frequency_cm-1": 265, "symmetry": "Bu (⊥ b)", "relative_intensity": 0, "raman_active": false, "kinetic_energy": "O 76%, Nb 24%"}, {"frequency_cm-1": 266, "symmetry": "Bg", "relative_intensity": null, "raman_active": true, "kinetic_energy": "O 91%"}, {"frequency_cm-1": 267, "symmetry": "Bu (⊥ b)", "relative_intensity": 19, "raman_active": false, "kinetic_energy": "O 73%, Nb 27%"}, {"frequency_cm-1": 268, "symmetry": "Ag", "relative_intensity": null, "raman_active": true, "kinetic_energy": "O 77%, Nb 23%"}, {"frequency_cm-1": 269, "symmetry": "Bg", "relative_intensity": null, "raman_active": true, "kinetic_energy": "O 94%"}, {"frequency_cm-1": 272, "symmetry": "Au (∥ b)", "relative_intensity": 5, "raman_active": false, "kinetic_energy": "O 95%"}, {"frequency_cm-1": 272, "symmetry": "Bu (⊥ b)", "relative_intensity": 1, "raman_active": false, "kinetic_energy": "O 87%"}, {"frequency_cm-1": 273, "symmetry": "Bg", "relative_intensity": null, "raman_active": true, "kinetic_energy": "O 96%"}, {"frequency_cm-1": 275, "symmetry": "Ag", "relative_intensity": null, "raman_active": true, "kinetic_energy": "O 79%, Nb 21%"}, {"frequency_cm-1": 276, "symmetry": "Bg", "relative_intensity": null, "raman_active": true, "kinetic_energy": "O 97%"}, {"frequency_cm-1": 276, "symmetry": "Au (∥ b)", "relative_intensity": 0, "raman_active": false, "kinetic_energy": "O 95%"}, {"frequency_cm-1": 276, "symmetry": "Bu (⊥ b)", "relative_intensity": 1, "raman_active": false, "kinetic_energy": "O 91%"}, {"frequency_cm-1": 277, "symmetry": "Au (∥ b)", "relative_intensity": 4, "raman_active": false, "kinetic_energy": "O 92%"}, {"frequency_cm-1": 280, "symmetry": "Ag", "relative_intensity": null, "raman_active": true, "kinetic_energy": "O 75%, Nb 25%"}, {"frequency_cm-1": 282, "symmetry": "Bu (⊥ b)", "relative_intensity": 2, "raman_active": false, "kinetic_energy": "O 59%, Nb 41%"}, {"frequency_cm-1": 289, "symmetry": "Bu (⊥ b)", "relative_intensity": 11, "raman_active": false, "kinetic_energy": "O 79%, Nb 21%"}, {"frequency_cm-1": 290, "symmetry": "Bg", "relative_intensity": null, "raman_active": true, "kinetic_energy": "O 97%"}, {"frequency_cm-1": 292, "symmetry": "Ag", "relative_intensity": null, "raman_active": true, "kinetic_energy": "O 69%, Nb 31%"}, {"frequency_cm-1": 292, "symmetry": "Bu (⊥ b)", "relative_intensity": 18, "raman_active": false, "kinetic_energy": "O 82%, Nb 18%"}, {"frequency_cm-1": 293, "symmetry": "Ag", "relative_intensity": null, "raman_active": true, "kinetic_energy": "O 58%, Nb 42%"}, {"frequency_cm-1": 297, "symmetry": "Ag", "relative_intensity": null, "raman_active": true, "kinetic_energy": "O 73%, Nb 27%"}, {"frequency_cm-1": 299, "symmetry": "Au (∥ b)", "relative_intensity": 2, "raman_active": false, "kinetic_energy": "O 95%"}, {"frequency_cm-1": 303, "symmetry": "Bu (⊥ b)", "relative_intensity": 16, "raman_active": false, "kinetic_energy": "O 92%"}, {"frequency_cm-1": 310, "symmetry": "Ag", "relative_intensity": null, "raman_active": true, "kinetic_energy": "O 79%, Nb 21%"}, {"frequency_cm-1": 313, "symmetry": "Bu (⊥ b)", "relative_intensity": 2, "raman_active": false, "kinetic_energy": "O 69%, Nb 31%"}, {"frequency_cm-1": 319, "symmetry": "Ag", "relative_intensity": null, "raman_active": true, "kinetic_energy": "O 74%, Nb 26%"}, {"frequency_cm-1": 322, "symmetry": "Bu (⊥ b)", "relative_intensity": 0, "raman_active": false, "kinetic_energy": "O 56%, Nb 44%"}, {"frequency_cm-1": 333, "symmetry": "Bu (⊥ b)", "relative_intensity": 0, "raman_active": false, "kinetic_energy": "O 71%, Nb 29%"}, {"frequency_cm-1": 336, "symmetry": "Ag", "relative_intensity": null, "raman_active": true, "kinetic_energy": "O 90%"}, {"frequency_cm-1": 336, "symmetry": "Bu (⊥ b)", "relative_intensity": 0, "raman_active": false, "kinetic_energy": "O 76%, Nb 24%"}, {"frequency_cm-1": 343, "symmetry": "Ag", "relative_intensity": null, "raman_active": true, "kinetic_energy": "O 91%"}, {"frequency_cm-1": 352, "symmetry": "Bu (⊥ b)", "relative_intensity": 0, "raman_active": false, "kinetic_energy": "O 86%"}, {"frequency_cm-1": 357, "symmetry": "Ag", "relative_intensity": null, "raman_active": true, "kinetic_energy": "O 83%, Nb 17%"}, {"frequency_cm-1": 361, "symmetry": "Bu (⊥ b)", "relative_intensity": 0, "raman_active": false, "kinetic_energy": "O 67%, Nb 33%"}, {"frequency_cm-1": 369, "symmetry": "Ag", "relative_intensity": null, "raman_active": true, "kinetic_energy": "O 79%, Nb 21%"}, {"frequency_cm-1": 370, "symmetry": "Bu (⊥ b)", "relative_intensity": 0, "raman_active": false, "kinetic_energy": "O 64%, Nb 36%"}, {"frequency_cm-1": 377, "symmetry": "Ag", "relative_intensity": null, "raman_active": true, "kinetic_energy": "O 81%, Nb 19%"}, {"frequency_cm-1": 387, "symmetry": "Bu (⊥ b)", "relative_intensity": 0, "raman_active": false, "kinetic_energy": "O 73%, Nb 27%"}, {"frequency_cm-1": 408, "symmetry": "Ag", "relative_intensity": null, "raman_active": true, "kinetic_energy": "O 86%"}, {"frequency_cm-1": 415, "symmetry": "Ag", "relative_intensity": null, "raman_active": true, "kinetic_energy": "O 65%, Nb 35%"}, {"frequency_cm-1": 417, "symmetry": "Bu (⊥ b)", "relative_intensity": 2, "raman_active": false, "kinetic_energy": "O 76%, Nb 24%"}, {"frequency_cm-1": 430, "symmetry": "Ag", "relative_intensity": null, "raman_active": true, "kinetic_energy": "O 53%, Nb 47%"}, {"frequency_cm-1": 433, "symmetry": "Bu (⊥ b)", "relative_intensity": 4, "raman_active": false, "kinetic_energy": "O 84%, Nb 16%"}, {"frequency_cm-1": 434, "symmetry": "Au (∥ b)", "relative_intensity": 0, "raman_active": false, "kinetic_energy": "O 100%", "motion": "stretches Nb–O"}, {"frequency_cm-1": 446, "symmetry": "Bg", "relative_intensity": null, "raman_active": true, "kinetic_energy": "O 100%", "motion": "stretches Nb–O"}, {"frequency_cm-1": 447, "symmetry": "Ag", "relative_intensity": null, "raman_active": true, "kinetic_energy": "Nb 50%, O 50%"}, {"frequency_cm-1": 449, "symmetry": "Bu (⊥ b)", "relative_intensity": 0, "raman_active": false, "kinetic_energy": "O 68%, Nb 32%"}, {"frequency_cm-1": 450, "symmetry": "Ag", "relative_intensity": null, "raman_active": true, "kinetic_energy": "O 89%"}, {"frequency_cm-1": 452, "symmetry": "Bg", "relative_intensity": null, "raman_active": true, "kinetic_energy": "O 100%", "motion": "stretches Nb–O"}, {"frequency_cm-1": 457, "symmetry": "Ag", "relative_intensity": null, "raman_active": true, "kinetic_energy": "O 79%, Nb 21%"}, {"frequency_cm-1": 458, "symmetry": "Bu (⊥ b)", "relative_intensity": 1, "raman_active": false, "kinetic_energy": "O 89%"}, {"frequency_cm-1": 462, "symmetry": "Au (∥ b)", "relative_intensity": 50, "raman_active": false, "kinetic_energy": "O 100%", "motion": "stretches Nb–O"}, {"frequency_cm-1": 464, "symmetry": "Bg", "relative_intensity": null, "raman_active": true, "kinetic_energy": "O 94%", "motion": "stretches Nb–O"}, {"frequency_cm-1": 469, "symmetry": "Au (∥ b)", "relative_intensity": 18, "raman_active": false, "kinetic_energy": "O 94%", "motion": "stretches Nb–O"}, {"frequency_cm-1": 471, "symmetry": "Bu (⊥ b)", "relative_intensity": 3, "raman_active": false, "kinetic_energy": "O 82%, Nb 18%"}, {"frequency_cm-1": 473, "symmetry": "Ag", "relative_intensity": null, "raman_active": true, "kinetic_energy": "O 84%, Nb 16%"}, {"frequency_cm-1": 477, "symmetry": "Ag", "relative_intensity": null, "raman_active": true, "kinetic_energy": "O 82%, Nb 18%"}, {"frequency_cm-1": 477, "symmetry": "Au (∥ b)", "relative_intensity": 29, "raman_active": false, "kinetic_energy": "O 95%", "motion": "stretches Nb–O"}, {"frequency_cm-1": 484, "symmetry": "Ag", "relative_intensity": null, "raman_active": true, "kinetic_energy": "O 89%"}, {"frequency_cm-1": 485, "symmetry": "Bu (⊥ b)", "relative_intensity": 17, "raman_active": false, "kinetic_energy": "O 71%, Nb 29%"}, {"frequency_cm-1": 495, "symmetry": "Bu (⊥ b)", "relative_intensity": 13, "raman_active": false, "kinetic_energy": "O 81%, Nb 19%"}, {"frequency_cm-1": 495, "symmetry": "Bg", "relative_intensity": null, "raman_active": true, "kinetic_energy": "O 92%", "motion": "stretches Nb–O"}, {"frequency_cm-1": 499, "symmetry": "Au (∥ b)", "relative_intensity": 87, "raman_active": false, "kinetic_energy": "O 92%", "motion": "stretches Nb–O"}, {"frequency_cm-1": 541, "symmetry": "Au (∥ b)", "relative_intensity": 0, "raman_active": false, "kinetic_energy": "O 96%", "motion": "stretches Nb–O"}, {"frequency_cm-1": 541, "symmetry": "Bg", "relative_intensity": null, "raman_active": true, "kinetic_energy": "O 96%", "motion": "stretches Nb–O"}, {"frequency_cm-1": 554, "symmetry": "Ag", "relative_intensity": null, "raman_active": true, "kinetic_energy": "O 97%", "motion": "stretches Nb–O"}, {"frequency_cm-1": 601, "symmetry": "Bg", "relative_intensity": null, "raman_active": true, "kinetic_energy": "O 98%", "motion": "stretches Nb–O"}, {"frequency_cm-1": 601, "symmetry": "Au (∥ b)", "relative_intensity": 0, "raman_active": false, "kinetic_energy": "O 98%", "motion": "stretches Nb–O"}, {"frequency_cm-1": 610, "symmetry": "Bg", "relative_intensity": null, "raman_active": true, "kinetic_energy": "O 98%", "motion": "stretches Nb–O"}, {"frequency_cm-1": 655, "symmetry": "Ag", "relative_intensity": null, "raman_active": true, "kinetic_energy": "O 89%", "motion": "stretches Nb–O"}, {"frequency_cm-1": 662, "symmetry": "Bg", "relative_intensity": null, "raman_active": true, "kinetic_energy": "O 97%", "motion": "stretches Nb–O"}, {"frequency_cm-1": 662, "symmetry": "Bu (⊥ b)", "relative_intensity": 9, "raman_active": false, "kinetic_energy": "O 89%", "motion": "stretches Nb–O"}, {"frequency_cm-1": 662, "symmetry": "Au (∥ b)", "relative_intensity": 0, "raman_active": false, "kinetic_energy": "O 97%", "motion": "stretches Nb–O"}, {"frequency_cm-1": 676, "symmetry": "Bu (⊥ b)", "relative_intensity": 4, "raman_active": false, "kinetic_energy": "O 89%", "motion": "stretches Nb–O"}, {"frequency_cm-1": 683, "symmetry": "Ag", "relative_intensity": null, "raman_active": true, "kinetic_energy": "O 89%", "motion": "stretches Nb–O"}, {"frequency_cm-1": 734, "symmetry": "Bu (⊥ b)", "relative_intensity": 79, "raman_active": false, "kinetic_energy": "O 92%", "motion": "stretches Nb–O"}, {"frequency_cm-1": 755, "symmetry": "Ag", "relative_intensity": null, "raman_active": true, "kinetic_energy": "O 87%", "motion": "stretches Nb–O"}, {"frequency_cm-1": 761, "symmetry": "Bu (⊥ b)", "relative_intensity": 100, "raman_active": false, "kinetic_energy": "O 92%", "motion": "stretches Nb–O"}, {"frequency_cm-1": 786, "symmetry": "Ag", "relative_intensity": null, "raman_active": true, "kinetic_energy": "O 85%, Nb 15%", "motion": "stretches Nb–O"}, {"frequency_cm-1": 789, "symmetry": "Bu (⊥ b)", "relative_intensity": 4, "raman_active": false, "kinetic_energy": "O 84%, Nb 16%", "motion": "stretches Nb–O"}, {"frequency_cm-1": 801, "symmetry": "Bu (⊥ b)", "relative_intensity": 80, "raman_active": false, "kinetic_energy": "O 92%", "motion": "stretches Nb–O"}, {"frequency_cm-1": 821, "symmetry": "Ag", "relative_intensity": null, "raman_active": true, "kinetic_energy": "O 94%", "motion": "stretches Nb–O"}, {"frequency_cm-1": 887, "symmetry": "Ag", "relative_intensity": null, "raman_active": true, "kinetic_energy": "O 93%", "motion": "stretches Nb–O"}, {"frequency_cm-1": 891, "symmetry": "Bu (⊥ b)", "relative_intensity": 3, "raman_active": false, "kinetic_energy": "O 93%", "motion": "stretches Nb–O"}, {"frequency_cm-1": 921, "symmetry": "Bu (⊥ b)", "relative_intensity": 2, "raman_active": false, "kinetic_energy": "O 94%", "motion": "stretches Nb–O"}, {"frequency_cm-1": 937, "symmetry": "Ag", "relative_intensity": null, "raman_active": true, "kinetic_energy": "O 94%", "motion": "stretches Nb–O"}, {"frequency_cm-1": 962, "symmetry": "Bu (⊥ b)", "relative_intensity": 2, "raman_active": false, "kinetic_energy": "O 91%", "motion": "stretches Nb–O"}, {"frequency_cm-1": 996, "symmetry": "Ag", "relative_intensity": null, "raman_active": true, "kinetic_energy": "O 91%", "motion": "stretches Nb–O"}, {"frequency_cm-1": 997, "symmetry": "Bu (⊥ b)", "relative_intensity": 0, "raman_active": false, "kinetic_energy": "O 91%", "motion": "stretches Nb–O"}, {"frequency_cm-1": 1000, "symmetry": "Ag", "relative_intensity": null, "raman_active": true, "kinetic_energy": "O 88%", "motion": "stretches Nb–O"}, {"frequency_cm-1": 1002, "symmetry": "Bu (⊥ b)", "relative_intensity": 0, "raman_active": false, "kinetic_energy": "O 91%", "motion": "stretches Nb–O"}, {"frequency_cm-1": 1011, "symmetry": "Ag", "relative_intensity": null, "raman_active": true, "kinetic_energy": "O 90%", "motion": "stretches Nb–O"}, {"frequency_cm-1": 1014, "symmetry": "Ag", "relative_intensity": null, "raman_active": true, "kinetic_energy": "O 93%", "motion": "stretches Nb–O"}, {"frequency_cm-1": 1016, "symmetry": "Bu (⊥ b)", "relative_intensity": 0, "raman_active": false, "kinetic_energy": "O 92%", "motion": "stretches Nb–O"}]}}, "ground_state": {"method": "r²SCAN", "program": "dft", "energy_above_hull_meV_per_atom": 0, "magnetic_order": "none"}, "notes_on_the_results": {"notes": ["The second strongest line, at 499 cm⁻¹, is 87% as strong as the strongest, so a small error could make them change places. No line or strength counts as a value, since the structure is unstable.", "The Born charges, as means over directions and each element's atoms, are 7.10 for Nb and −2.84 for O.", "An imaginary frequency means that in r²SCAN the crystal would distort along that vibration. Moving the atoms along the vibration at 83i cm⁻¹ would lower the space group to P-1."]}, "run_times": {"this_property": ["r²SCAN DFPT Γ-point phonons, permittivity and Born charges with their ground state (56 atoms, 40 k-points, further k-points of its own for the field's response): 7.0 min on 16 vCPUs (AMD EPYC)."]}}